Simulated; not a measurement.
{"material": "amorphous Nb₀.₆Sc₀.₄O₁.₈N₀.₂ on InAs", "family": "amorphous insulators on silicon, germanium and other cubic channels", "design": {"channel": "InAs", "host": "Nb", "guest": "Sc", "share": 0.4, "nitrogen": 0.1}, "what": "one cell of amorphous Nb₀.₆Sc₀.₄O₁.₈N₀.₂", "formula": "Nb21Sc14N7O63", "method": "Quenched from the melt with the learned potential PET-MAD, which also gave the vibrations, and relaxed with its cell in r²SCAN (our DFT code). The gap with vibrations is from one snapshot, so its difference from the gap at rest is noisy. A gap is at Γ. It passes over one filled level for every 20 anions, and up to as many empty ones that are spread over fewer than ten atoms. The optical permittivity is from r²SCAN in VASP.", "check_against_measurements": {"summary": "This method failed its check, against internal photoemission from one group on 12 channels and photoemission from seven groups on silicon. Between channels, a change in the insulator's conduction edge over the channel's valence edge was 0.68 eV off (root mean square), where 0.5 was allowed and predicting no change gives 0.70. A change of insulator was 0.69 eV off for electrons, against 0.64, and 0.87 for holes, against 0.92. Without silica, both were about twice as far off as predicting no change. Against internal photoemission, the conduction edges of insulators other than silica lay 0.5 eV too low on silicon, on average, and 0.5 eV too high on germanium. Barriers for holes were 0.7 eV too high on average, and Al₂O₃'s and HfO₂'s on silicon 0.9 to 2.3 eV too high. Nine of the alloy channels weren't compared, SiGe among them. The channel's gap, which the barrier for electrons subtracts, is unchecked, as are the density, the permittivity and the bonds.", "properties": {}}, "caveats": ["By our own rule, a cell is partly crystallised if its cations' strongest Bragg peak is over half a perfect crystal's. Glassy ones have 0.15 to 0.4 of it, and some lie between.", "The hybrid's gaps of these glasses can miss those of real films by about 2 eV either way. Silica's is 9.9 eV against a measured 8.9 (Afanas'ev and Stesmans, 2000)."], "quench_ps": 14.4, "partly_crystallised": false, "gap_ev": {"r2scan": 3.308, "hse06": 4.215, "dielectric_dependent_pbe0": 4.88, "dielectric_dependent_pbe0_with_vibrations": 4.775}, "cations": {"Nb": {"anions_around": 5.143, "median_bond_angstrom": 1.923}, "Sc": {"anions_around": 5.643, "median_bond_angstrom": 2.116}}, "largest_force_left_ev_angstrom": 0.049, "structure_from_learned_potential": {"lattice_angstrom": [[11.77, 0.0, 0.0], [0.0, 11.77, 0.0], [0.0, 0.0, 11.77]], "sites_fractional": [["Nb", 0.9208, 0.1796, 0.8301], ["O", 0.891, 0.3931, 0.7853], ["O", 0.4731, 0.0407, 0.7949], ["Nb", 0.7793, 0.1497, 0.6043], ["O", 0.8621, 0.6047, 0.3885], ["O", 0.1343, 0.7178, 0.3633], ["O", 0.4592, 0.4785, 0.293], ["O", 0.3809, 0.0498, 0.0375], ["O", 0.2834, 0.6507, 0.6233], ["O", 0.451, 0.4122, 0.0377], ["O", 0.2235, 0.5107, 0.4399], ["O", 0.9299, 0.4769, 0.0108], ["O", 0.579, 0.2994, 0.2032], ["O", 0.8694, 0.3606, 0.4838], ["Sc", 0.1333, 0.3722, 0.3499], ["Nb", 0.7729, 0.6329, 0.5259], ["Sc", 0.0915, 0.9244, 0.8592], ["O", 0.7191, 0.1151, 0.322], ["Nb", 0.4821, 0.7347, 0.067], ["Sc", 0.5472, 0.4133, 0.6652], ["N", 0.7611, 0.1762, 0.7685], ["Nb", 0.268, 0.665, 0.4686], ["Nb", 0.2199, 0.0006, 0.6189], ["O", 0.0915, 0.6086, 0.7652], ["O", 0.1409, 0.9117, 0.2319], ["O", 0.764, 0.9951, 0.6251], ["O", 0.8484, 0.2222, 0.9651], ["Sc", 0.9511, 0.206, 0.1854], ["N", 0.3141, 0.8249, 0.0866], ["O", 0.1017, 0.3347, 0.5276], ["O", 0.5792, 0.7477, 0.1817], ["O", 0.1162, 0.6125, 0.1258], ["Nb", 0.2116, 0.7086, 0.0275], ["Nb", 0.8161, 0.4798, 0.8865], ["O", 0.2268, 0.9246, 0.7552], ["Sc", 0.293, 0.3761, 0.5516], ["O", 0.8924, 0.7247, 0.1923], ["N", 0.6912, 0.3915, 0.9841], ["O", 0.0576, 0.0152, 0.6132], ["Sc", 0.9628, 0.3901, 0.6122], ["Nb", 0.2526, 0.9739, 0.1148], ["O", 0.0329, 0.2329, 0.33], ["Nb", 0.3728, 0.4661, 0.1665], ["Nb", 0.9569, 0.6724, 0.7311], ["Sc", 0.9117, 0.9156, 0.598], ["Sc", 0.7419, 0.7123, 0.2534], ["O", 0.3248, 0.2462, 0.8816], ["Nb", 0.3351, 0.1212, 0.3922], ["N", 0.6231, 0.11, 0.986], ["O", 0.8856, 0.0879, 0.4748], ["Sc", 0.4047, 0.1861, 0.7423], ["Sc", 0.0077, 0.6445, 0.2657], ["Nb", 0.0754, 0.4469, 0.0773], ["Nb", 0.678, 0.2287, 0.9015], ["O", 0.995, 0.828, 0.7297], ["O", 0.0078, 0.4671, 0.2632], ["O", 0.4818, 0.1592, 0.3749], ["O", 0.9565, 0.0317, 0.8455], ["O", 0.1605, 0.0478, 0.4306], ["O", 0.654, 0.673, 0.4095], ["O", 0.2448, 0.1477, 0.6721], ["O", 0.2747, 0.2704, 0.4108], ["O", 0.0603, 0.2912, 0.0909], ["N", 0.1827, 0.4564, 0.9563], ["O", 0.3039, 0.0626, 0.248], ["O", 0.6562, 0.4201, 0.378], ["O", 0.5549, 0.2929, 0.8124], ["O", 0.4264, 0.294, 0.6204], ["Sc", 0.8467, 0.4373, 0.3429], ["O", 0.9174, 0.042, 0.2105], ["O", 0.0981, 0.785, 0.9556], ["O", 0.3581, 0.0287, 0.5225], ["O", 0.9644, 0.8893, 0.4254], ["O", 0.0704, 0.248, 0.8391], ["O", 0.6719, 0.493, 0.8007], ["O", 0.7206, 0.536, 0.1999], ["O", 0.3042, 0.6695, 0.9075], ["O", 0.9366, 0.2135, 0.6483], ["O", 0.7512, 0.8727, 0.3215], ["O", 0.9178, 0.5639, 0.6117], ["O", 0.1503, 0.0092, 0.0048], ["O", 0.3583, 0.6174, 0.1268], ["O", 0.4399, 0.4977, 0.7844], ["Nb", 0.118, 0.8892, 0.3853], ["Nb", 0.8277, 0.0054, 0.333], ["O", 0.2277, 0.4095, 0.1987], ["O", 0.4115, 0.6666, 0.4138], ["O", 0.8187, 0.3172, 0.2123], ["N", 0.6588, 0.5322, 0.5721], ["Nb", 0.69, 0.3905, 0.1499], ["O", 0.2274, 0.4128, 0.716], ["Nb", 0.541, 0.4817, 0.9116], ["Nb", 0.5024, 0.0133, 0.9454], ["Sc", 0.0399, 0.1677, 0.495], ["Nb", 0.2013, 0.3328, 0.8532], ["N", 0.5537, 0.6205, 0.9779], ["O", 0.8237, 0.7575, 0.614], ["O", 0.4467, 0.4779, 0.5319], ["O", 0.8566, 0.6341, 0.8499], ["Nb", 0.5535, 0.5401, 0.4304], ["O", 0.2217, 0.8437, 0.506], ["O", 0.5307, 0.8581, 0.9722], ["Sc", 0.2695, 0.5777, 0.7713], ["Sc", 0.6214, 0.2436, 0.3676], ["O", 0.6588, 0.2272, 0.5438]]}, "structure_after_r2scan": {"lattice_angstrom": [[11.532, 0.054, -0.13], [0.054, 11.897, -0.016], [-0.13, -0.016, 11.816]], "sites_fractional": [["Nb", 0.924, 0.1788, 0.8281], ["O", 0.9001, 0.3953, 0.7879], ["O", 0.4672, 0.039, 0.796], ["Nb", 0.7787, 0.1535, 0.6025], ["O", 0.8638, 0.6099, 0.3864], ["O", 0.1312, 0.7197, 0.3688], ["O", 0.4592, 0.4827, 0.2918], ["O", 0.3817, 0.0382, 0.0381], ["O", 0.285, 0.6538, 0.6243], ["O", 0.4498, 0.409, 0.0325], ["O", 0.2196, 0.5114, 0.4442], ["O", 0.926, 0.4754, 0.0155], ["O", 0.5704, 0.3043, 0.1994], ["O", 0.8759, 0.3701, 0.4829], ["Sc", 0.1316, 0.3728, 0.3534], ["Nb", 0.7742, 0.6373, 0.5239], ["Sc", 0.0941, 0.9214, 0.8591], ["O", 0.7196, 0.1194, 0.315], ["Nb", 0.4795, 0.731, 0.0563], ["Sc", 0.5525, 0.411, 0.6622], ["N", 0.7593, 0.1821, 0.7657], ["Nb", 0.2658, 0.6636, 0.4703], ["Nb", 0.2253, 0.999, 0.6206], ["O", 0.094, 0.6095, 0.7711], ["O", 0.1442, 0.9057, 0.2366], ["O", 0.7613, 0.0003, 0.6205], ["O", 0.8533, 0.2138, 0.9651], ["Sc", 0.9468, 0.2057, 0.189], ["N", 0.3102, 0.819, 0.0863], ["O", 0.1061, 0.3339, 0.5308], ["O", 0.5743, 0.746, 0.1751], ["O", 0.1138, 0.6124, 0.1267], ["Nb", 0.2094, 0.7025, 0.0256], ["Nb", 0.8183, 0.4791, 0.8856], ["O", 0.2314, 0.9242, 0.757], ["Sc", 0.2913, 0.3748, 0.5553], ["O", 0.8895, 0.726, 0.1901], ["N", 0.6946, 0.3863, 0.9836], ["O", 0.0601, 0.0134, 0.6118], ["Sc", 0.9674, 0.3937, 0.6152], ["Nb", 0.2509, 0.9694, 0.1178], ["O", 0.0305, 0.2355, 0.3334], ["Nb", 0.3734, 0.4624, 0.1635], ["Nb", 0.9569, 0.6735, 0.7343], ["Sc", 0.9109, 0.9163, 0.6028], ["Sc", 0.7385, 0.7151, 0.2519], ["O", 0.3276, 0.2498, 0.8841], ["Nb", 0.3354, 0.1207, 0.3917], ["N", 0.626, 0.1053, 0.9845], ["O", 0.8836, 0.0948, 0.4734], ["Sc", 0.4079, 0.1893, 0.7469], ["Sc", 0.0071, 0.6454, 0.2654], ["Nb", 0.075, 0.4454, 0.085], ["Nb", 0.6801, 0.2257, 0.9039], ["O", 0.9987, 0.8265, 0.7307], ["O", 0.0072, 0.469, 0.263], ["O", 0.484, 0.1569, 0.3716], ["O", 0.9584, 0.0308, 0.8334], ["O", 0.1588, 0.0479, 0.4298], ["O", 0.6511, 0.6742, 0.4081], ["O", 0.2473, 0.1461, 0.671], ["O", 0.2755, 0.2687, 0.4128], ["O", 0.0582, 0.2922, 0.0998], ["N", 0.1844, 0.4561, 0.9651], ["O", 0.2985, 0.0651, 0.2459], ["O", 0.6575, 0.4222, 0.374], ["O", 0.5525, 0.2909, 0.815], ["O", 0.4273, 0.2938, 0.6223], ["Sc", 0.8436, 0.4435, 0.3424], ["O", 0.9222, 0.0408, 0.2166], ["O", 0.0939, 0.7797, 0.9511], ["O", 0.3611, 0.0285, 0.5203], ["O", 0.9585, 0.8922, 0.4288], ["O", 0.0733, 0.248, 0.8425], ["O", 0.6719, 0.4825, 0.7974], ["O", 0.7185, 0.5389, 0.199], ["O", 0.3108, 0.6691, 0.9087], ["O", 0.938, 0.2168, 0.6479], ["O", 0.7456, 0.8768, 0.3167], ["O", 0.9223, 0.5685, 0.6118], ["O", 0.1442, 0.0061, 0.0092], ["O", 0.3567, 0.6102, 0.1214], ["O", 0.4405, 0.4954, 0.7784], ["Nb", 0.1158, 0.8912, 0.3886], ["Nb", 0.8264, 0.0058, 0.3331], ["O", 0.2275, 0.4109, 0.2043], ["O", 0.411, 0.6643, 0.4153], ["O", 0.8139, 0.3201, 0.2143], ["N", 0.6638, 0.5348, 0.5707], ["Nb", 0.6838, 0.3952, 0.1487], ["O", 0.2239, 0.4165, 0.7193], ["Nb", 0.5395, 0.4746, 0.91], ["Nb", 0.5033, 0.0076, 0.9438], ["Sc", 0.0412, 0.1695, 0.4968], ["Nb", 0.2023, 0.3382, 0.8567], ["N", 0.5556, 0.6117, 0.9768], ["O", 0.8223, 0.7603, 0.6151], ["O", 0.4488, 0.4738, 0.5293], ["O", 0.8541, 0.6322, 0.8489], ["Nb", 0.5527, 0.5413, 0.4295], ["O", 0.2227, 0.8458, 0.5087], ["O", 0.5304, 0.8523, 0.9642], ["Sc", 0.2752, 0.5805, 0.7702], ["Sc", 0.6215, 0.2475, 0.3619], ["O", 0.6592, 0.2367, 0.5393]]}, "run_times": ["r²SCAN and HSE06 on the channel's crystal in our DFT code (8 atoms): 52 s on 16 vCPUs (AMD EPYC).", "melt, quench and vibrations of the glass with PET-MAD, 6 runs (105 atoms): 1,361 to 3,015 s each on 4 vCPUs (AMD EPYC, Intel Xeon).", "r²SCAN relaxation of the glass in our DFT code, 6 runs (105 atoms): 196 to 977 s each on 16 vCPUs (AMD EPYC, Intel Xeon).", "levels of the glass in our DFT code, once with HSE06 and twice with dielectric-dependent PBE0, 6 runs (105 atoms): 303 to 821 s each on 16 vCPUs (AMD EPYC, Intel Xeon).", "melt and quench of the insulator on the channel with PET-MAD, 10 runs (249 atoms): 720 to 1,982 s each on 16 vCPUs (AMD EPYC, Intel Xeon).", "r²SCAN relaxation of the stack in our DFT code, 10 runs (249 atoms): 350 to 1,482 s each on 16 vCPUs (AMD EPYC, Intel Xeon)."]}